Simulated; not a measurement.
{"formula": "Ca5As4P4", "space_group": "C2/m", "property": "relaxed structure and formation energy", "method": {"name": "r²SCAN", "program": "dft", "known_error": "On compounds other than oxides and halides in our tests, it missed measured formation enthalpies by 0.06 eV per atom and volumes by 1.6% on average. Its competing phases and elements may have used one too. Put on one zero, their energies agreed within 0.13 meV per atom in nine of ten, but about one magnetic run in fifty ended in another state."}, "notes": ["A learned potential took the relaxation's first steps, and DFT finished it. No distortion of lower symmetry was looked for, except any that an order of spins or orbitals brings, so the crystal may be unstable against one.", "The hull is built from a list of measured and predicted phases of these elements, in the same method. Most of those were relaxed by a learned potential and then loosely by DFT, which in a few left the potential's cell as it was.", "A label such as Ca1 counts that element's sites, in the structure's order.", "The formation energy is relative to fcc Ca, black As (not its usual form) and black P (measured enthalpies usually start from red P or else from white P, which lies higher).", "Our list of phases has no other structure of this formula, so none was compared.", "The gap in r²SCAN is typically 20 to 30% too narrow, by our tests."], "values": {"formation_energy_eV_per_atom": -1.048, "energy_above_hull_meV_per_atom": 0, "cohesive_energy_eV_per_atom": 3.77, "band_gap_eV": 1.27, "gap_is_direct": false, "least_direct_gap_eV": 1.31, "density_g_per_cm3": 3.34, "volume_Å3_per_atom": 23.88, "magnetic_order": "none", "dimensions_of_bonding": 3, "is_polar": false, "nearest_neighbours_Å": {"P–P": 2.15, "As–P": 2.29, "Ca–As": 2.95, "Ca–P": 2.95}, "neighbours": {"Ca1": "4 As at 2.95 Å and 2 P at 3.20 Å [2 more P at 3.42 Å]", "Ca2": "2 P at 2.95 Å and 4 As (2 at 2.96 and 2 at 3.09 Å) [CaP₂As₄ octahedron, angles 78 to 97°; 2 more P at 3.41 Å]", "Ca3": "2 P at 2.97 Å and 4 As (2 at 3.00 and 2 at 3.02 Å) [CaP₂As₄ octahedron, angles 85 to 97°]", "As": "1 P at 2.29 Å and 5 Ca at 2.95 to 3.09 Å", "P1": "1 P at 2.15 Å and 5 Ca (2 at 2.95, 2 at 2.97 and 1 at 3.20 Å)", "P2": "2 P at 2.15 and 2.33 Å and 2 As at 2.29 Å"}, "shortest_distances_of_other_pairs_Å": {"Ca–Ca": 3.95}, "lowest_mixture_of_other_formulas": [{"formula": "Ca5P8", "space_group": "C2/m", "share_of_atoms": 0.5, "formation_energy_eV_per_atom": -1.081, "structure_is_from": "the Materials Project"}, {"formula": "CaAs", "space_group": "P-62m", "share_of_atoms": 0.269, "formation_energy_eV_per_atom": -1.288, "structure_is_from": "the Materials Project"}, {"formula": "CaAs3", "space_group": "P-1", "share_of_atoms": 0.231, "formation_energy_eV_per_atom": -0.675, "structure_is_from": "the Materials Project"}], "energy_above_that_mixture_meV_per_atom": -5}, "structure": {"cell": {"a": 7.038, "b": 12.196, "c": 7.623, "beta": 108.37}, "sites": [["Ca", "2a", 0, 0, 0], ["Ca", "4g", 0, 0.3297, 0], ["Ca", "4h", 0, 0.1619, 0.5], ["As", "8j", 0.2349, 0.3439, 0.7406], ["P", "4i", 0.279, 0, 0.7402], ["P", "4i", 0.454, 0, 0.3394]], "relaxed_in": "r²SCAN", "before_relaxation": {"source": "a calculated one, made by putting other elements into a structure from the Materials Project or the Crystallography Open Database and relaxing it with the learned potential PET-OMat", "space_group": "C2/m", "cell": {"a": 7.065, "b": 12.223, "c": 7.681, "beta": 108.2}, "sites": [["Ca", "2a", 0, 0, 0], ["Ca", "4g", 0, 0.3312, 0], ["Ca", "4h", 0, 0.1611, 0.5], ["As", "8j", 0.2362, 0.3425, 0.7414], ["P", "4i", 0.2777, 0, 0.7406], ["P", "4i", 0.4537, 0, 0.3385]]}}, "notes_on_the_results": {"notes": ["No moments survive from a start with parallel spins.", "The band gap is indirect, from a point near k = (0.67, 0, −0.27) to a point near k = (0.67, 0, −0.53). At their nearest, the two edges' k-points lie 0.22 Å⁻¹ apart. The least direct gap lies at a point near k = (0.67, 0, −0.4). Here k is in the reciprocal axes of the conventional cell."]}, "run_times": {"relaxation_and_ground_state": ["The learned potential PET-MAD, first guess at the structure, which DFT may not use (13 atoms): 11 s on 4 vCPUs (Intel Xeon).", "r²SCAN single point, 2 runs (13 atoms): 20 s (32 k-points, spin-polarised) and 28 s (135 k-points) on 4 vCPUs (AMD EPYC).", "r²SCAN relaxation (13 atoms, 32 k-points, 5 steps): 9 s on 16 vCPUs (AMD EPYC).", "r²SCAN single point with band energies (13 atoms, 40 k-points, bands at 78 k-points): 13 s on 16 vCPUs (AMD EPYC).", "r²SCAN single point with band energies (13 atoms, 40 k-points, bands at 27 k-points): 19 s on 4 vCPUs (AMD EPYC).", "Together these used 11 vCPU-minutes."]}}